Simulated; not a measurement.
{"material": "amorphous SiO₂/largely crystalline HfO₂ with an oxide layer of 75% Yb and 25% Sr", "family": "dipole layers between amorphous silica and largely crystalline hafnia", "design": {"dopant": "Yb", "codopant": "Sr", "share": 25}, "added_cations_1e14_per_cm2": {"Sr": 1.81, "Yb": 5.44}, "method": "Learned potentials made this structure. NEP89 quenched the two films, and PET-MAD relaxed them, and then, with every mass set to 25 u, melted the middle of the stack at 5000 K, held it at 3200 K for 4.5 ps, cooled it to 1400 K in 9 ps and then to 100 K, and relaxed it. r²SCAN in VASP at 420 eV (PAW, Γ point, dipole correction) then relaxed it for up to 12 steps, towards 0.12 eV/Å. Atoms tagged 0 stayed where the potentials put them, and those tagged 2 moved as one body. A threshold shift is the vacuum step of a blank, which is the same stack with a layer of HfO₂, less this stack's. The learned potential is poor for open 4f shells, so it melted Lu in place of Yb, and only the DFT relaxation tells the two apart. There Yb is trivalent, with its 4f electrons held in the core, so their levels are left out of the gap. Our DFT code has no PAW file of Eu, Gd or Yb with 4f in the core, so VASP calculated these cells. The undoped ones are our DFT code's.", "check_against_measurements": "This method missed its check: for six elements, differences between mean shifts were 0.32 V off, where 0.25 was allowed and predicting no change gives 0.44. That supports a large change's direction, and not its size. The other quantities are unchecked. Measured with Sr alone, in other stacks: the most negative of five caps of unknown dose (Kirsch et al., Applied Physics Letters, 2008), whose shifts were 0.25 to 0.6 V in size (Sivasubramani et al., VLSI Symposium 2007). No measured shift was compared for Yb.", "limits": "There is no silicon channel, gate metal or fixed charge, and the layer was put at the interface by hand. The potentials have no explicit long-range electrostatics. PET-MAD's energies favour large dipoles more than r²SCAN's do, so it probably exaggerates differences between layers. The slab's free faces can set its gap. The melt's height is fixed by an assumed volume for each oxide, which the added thickness mostly repeats.", "note": "This is one small glass. Its step scatters from glass to glass by 0.6 to 1.2 V, depending on the layer, so only the mean of many is a prediction. A state's shares are of its weight inside VASP's PAW spheres, and another division would give other shares.", "zero_of_the_shifts": "The blank only adds HfO₂ to HfO₂, which should shift nothing, yet its vacuum step lies 0.26 ± 0.05 V from that of the stack with no layer, for an unknown cause. So the zero of these shifts is unsure by about that much, and those from the blank were mostly more negative than the measured ones.", "threshold_shift_of_all_cells_V": {"mean": -0.468, "standard_error": 0.078, "cells": 127, "mean_from_the_stack_with_no_layer": -0.205}, "r2SCAN": {"vacuum_step_hafnia_less_silica_eV": -1.0, "slab_gap_eV": 4.125, "highest_filled_state_shares": {"O": 0.91, "Si": 0.0, "Hf": 0.06, "Yb": 0.02, "Sr": 0.0}, "lowest_empty_state_shares": {"O": 0.16, "Si": 0.0, "Hf": 0.84, "Yb": 0.01, "Sr": 0.0}, "threshold_shift_V": 0.226, "largest_force_left_eV_per_angstrom": 0.074, "dopants": {"Sr": {"effective_coordination_number": 5.18, "oxygen_bond_angstrom": 2.554, "share_of_its_oxygens_on_Si": 0.83, "share_of_its_oxygens_on_Hf": 0.25}, "Yb": {"effective_coordination_number": 4.8, "oxygen_bond_angstrom": 2.184, "share_of_its_oxygens_on_Si": 0.57, "share_of_its_oxygens_on_Hf": 0.54}}, "Si_O_Si_bridges": 40, "oxygens_on_one_Si": 16, "O_O_bonds": 0}, "structure_from_the_learned_potentials": {"cell_angstrom": [10.5, 10.5, 29.0], "elements": "O O O O O O Si O O O O Si O Si O O O O O O Si Si O O O Si O O Si Si O O Si O O O Si Si O O O Si O Si O Si O O O O O Si Si Si O O Si Si O Si O Si O Si O O O Si O O O Si O O O Hf O O O Hf Hf Hf O O O Hf Hf O O O O O O O O O O O Hf O O Hf O Hf O Hf O O Hf Hf O O Hf O O Hf Hf Hf O O O O O Hf Hf Hf O O O O O O Hf O O O Hf Hf O O Hf Hf O O O O Yb O O Yb Sr Yb Yb O Yb O O O O Yb O Sr O", "tags": "1000110101101101010001000110101111010011010010111001100011011011001000101211222212112122121222211111122121122121211221122221211112122112111222121111111111111111111", "positions_angstrom": [[1.101, 8.065, 12.998], [0.661, 9.747, 8.272], [6.392, 0.08, 6.007], [7.056, 6.276, 7.896], [8.761, 4.005, 15.568], [6.62, 4.574, 9.904], [3.548, 4.322, 8.518], [4.206, 0.982, 12.532], [1.014, 5.761, 5.649], [0.166, 7.301, 10.608], [3.492, 4.268, 15.315], [2.032, 4.522, 5.948], [4.896, 7.825, 9.696], [6.208, 8.805, 9.891], [0.21, 8.219, 6.154], [8.791, 2.094, 9.586], [8.786, 9.761, 6.996], [3.63, 5.475, 9.589], [6.623, 9.384, 8.421], [3.448, 2.837, 9.166], [7.683, 5.137, 8.827], [5.418, 10.428, 12.311], [4.848, 4.446, 7.549], [6.923, 8.059, 6.071], [3.56, 4.6, 5.296], [10.437, 6.009, 9.595], [2.816, 7.163, 11.252], [0.083, 6.417, 8.06], [1.518, 10.374, 9.51], [8.781, 2.547, 8.021], [5.156, 6.025, 11.622], [2.209, 3.79, 12.302], [1.444, 7.948, 11.445], [6.916, 0.486, 12.846], [0.452, 0.403, 5.893], [9.346, 4.712, 17.886], [10.4, 6.648, 6.45], [6.131, 1.59, 6.574], [10.174, 2.952, 11.732], [0.101, 5.419, 12.721], [1.228, 3.154, 5.499], [9.933, 3.804, 16.651], [7.602, 1.926, 7.133], [0.953, 1.858, 6.46], [0.774, 4.785, 10.212], [5.069, 4.354, 5.942], [8.844, 5.778, 9.839], [5.677, 10.094, 10.742], [9.242, 0.483, 11.637], [2.431, 1.623, 7.069], [10.278, 2.245, 7.514], [2.232, 3.317, 15.835], [9.869, 1.69, 10.748], [3.51, 1.493, 8.261], [5.62, 2.829, 5.622], [5.017, 1.381, 7.727], [8.443, 10.37, 12.933], [6.265, 4.83, 11.516], [8.871, 6.285, 5.964], [4.165, 6.66, 10.526], [2.758, 2.697, 17.292], [7.275, 6.494, 6.305], [7.569, 5.26, 12.362], [0.769, 4.233, 11.808], [2.263, 4.556, 7.56], [8.531, 4.134, 7.889], [0.752, 1.199, 10.052], [10.399, 9.663, 6.826], [6.222, 5.468, 5.55], [3.064, 0.186, 9.071], [1.619, 9.435, 10.824], [7.186, 9.444, 6.886], [0.865, 4.27, 15.866], [3.946, 10.314, 23.692], [5.495, 2.409, 14.844], [2.43, 2.685, 19.457], [9.183, 2.667, 21.69], [7.443, 7.873, 23.646], [7.448, 10.316, 23.695], [5.694, 3.914, 23.274], [5.752, 4.734, 19.471], [7.445, 1.256, 22.169], [7.384, 6.552, 20.105], [7.474, 3.826, 19.682], [3.944, 2.621, 23.642], [10.431, 0.518, 18.39], [3.949, 6.501, 22.169], [9.196, 0.137, 21.881], [10.353, 2.467, 17.462], [3.943, 5.064, 23.7], [4.107, 6.476, 20.125], [2.189, 2.66, 21.689], [0.449, 5.06, 23.704], [9.191, 7.914, 21.689], [5.698, 0.138, 21.877], [3.45, 1.035, 20.053], [8.626, 1.389, 19.068], [8.495, 8.764, 13.176], [4.453, 5.681, 16.526], [2.8, 5.495, 17.659], [9.144, 0.334, 14.311], [5.698, 9.166, 23.267], [5.692, 2.664, 21.686], [5.761, 7.895, 19.594], [7.444, 5.065, 23.704], [9.208, 7.793, 19.463], [1.9, 10.449, 18.013], [0.439, 2.618, 23.645], [9.193, 3.915, 23.279], [4.792, 2.325, 16.631], [5.697, 5.385, 21.885], [5.727, 6.418, 18.134], [7.446, 6.504, 22.174], [4.326, 9.19, 19.325], [0.306, 6.626, 20.06], [2.199, 9.163, 23.267], [0.45, 6.498, 22.172], [9.078, 8.964, 15.418], [1.006, 4.14, 19.546], [2.205, 7.91, 21.682], [7.438, 2.622, 23.647], [3.953, 7.871, 23.64], [9.197, 5.388, 21.892], [2.179, 5.939, 19.409], [3.945, 1.252, 22.167], [2.377, 8.756, 16.754], [3.445, 7.291, 15.765], [10.462, 9.382, 19.551], [2.182, 7.91, 18.611], [0.454, 7.869, 23.639], [8.935, 7.565, 17.512], [2.197, 5.382, 21.882], [9.196, 9.167, 23.272], [3.675, 9.871, 15.76], [0.782, 8.562, 15.611], [0.447, 10.31, 23.698], [9.374, 3.251, 19.485], [2.497, 9.641, 19.791], [7.38, 9.055, 19.337], [2.194, 0.134, 21.878], [0.445, 1.25, 22.172], [2.195, 3.914, 23.274], [5.702, 1.058, 17.646], [5.698, 7.913, 21.682], [0.606, 1.6, 20.027], [2.314, 2.111, 14.775], [8.643, 6.999, 11.944], [3.923, 3.924, 19.763], [9.229, 6.898, 14.922], [7.394, 10.482, 17.813], [2.342, 10.358, 13.729], [5.278, 8.509, 15.099], [7.945, 5.996, 16.464], [4.998, 9.112, 13.15], [3.947, 2.958, 13.274], [6.039, 6.421, 15.475], [5.692, 3.509, 12.194], [7.139, 9.18, 15.951], [9.368, 10.262, 16.931], [0.719, 6.515, 14.484], [5.499, 4.019, 17.455], [7.618, 2.93, 13.725], [7.39, 8.035, 10.644]]}, "structure_after_r2SCAN": {"cell_angstrom": [10.5, 10.5, 29.0], "elements": "O O O O O O Si O O O O Si O Si O O O O O O Si Si O O O Si O O Si Si O O Si O O O Si Si O O O Si O Si O Si O O O O O Si Si Si O O Si Si O Si O Si O Si O O O Si O O O Si O O O Hf O O O Hf Hf Hf O O O Hf Hf O O O O O O O O O O O Hf O O Hf O Hf O Hf O O Hf Hf O O Hf O O Hf Hf Hf O O O O O Hf Hf Hf O O O O O O Hf O O O Hf Hf O O Hf Hf O O O O Yb O O Yb Sr Yb Yb O Yb O O O O Yb O Sr O", "tags": "1000110101101101010001000110101111010011010010111001100011011011001000101211222212112122121222211111122121122121211221122221211112122112111222121111111111111111111", "positions_angstrom": [[1.05, 8.042, 12.947], [0.661, 9.747, 8.272], [6.392, 0.08, 6.007], [7.056, 6.276, 7.896], [8.561, 4.053, 15.398], [6.589, 4.57, 9.862], [3.548, 4.322, 8.518], [4.101, 1.007, 12.374], [1.014, 5.761, 5.649], [0.155, 7.311, 10.564], [3.291, 4.33, 15.073], [2.032, 4.522, 5.948], [4.895, 7.787, 9.64], [6.199, 8.773, 9.869], [0.21, 8.219, 6.154], [8.761, 2.086, 9.572], [8.786, 9.761, 6.996], [3.599, 5.471, 9.587], [6.623, 9.384, 8.421], [3.448, 2.837, 9.166], [7.683, 5.137, 8.827], [5.305, 10.441, 12.183], [4.848, 4.446, 7.549], [6.923, 8.059, 6.071], [3.56, 4.6, 5.296], [10.402, 6.015, 9.584], [2.802, 7.197, 11.211], [0.083, 6.417, 8.06], [1.512, 10.39, 9.504], [8.781, 2.547, 8.021], [5.12, 6.02, 11.609], [2.126, 3.839, 12.235], [1.418, 7.952, 11.402], [6.797, 0.476, 12.75], [0.452, 0.403, 5.893], [9.197, 4.8, 17.672], [10.4, 6.648, 6.45], [6.131, 1.59, 6.574], [10.115, 2.941, 11.712], [0.002, 5.444, 12.631], [1.228, 3.154, 5.499], [9.754, 3.858, 16.457], [7.602, 1.926, 7.133], [0.953, 1.858, 6.46], [0.713, 4.757, 10.156], [5.069, 4.354, 5.942], [8.814, 5.789, 9.851], [5.62, 10.086, 10.641], [9.184, 0.465, 11.583], [2.431, 1.623, 7.069], [10.278, 2.245, 7.514], [2.06, 3.356, 15.615], [9.833, 1.677, 10.726], [3.51, 1.493, 8.261], [5.62, 2.829, 5.622], [5.017, 1.381, 7.727], [8.332, 10.385, 12.859], [6.216, 4.817, 11.461], [8.871, 6.285, 5.964], [4.146, 6.664, 10.504], [2.556, 2.754, 17.086], [7.275, 6.494, 6.305], [7.513, 5.213, 12.328], [0.678, 4.24, 11.75], [2.263, 4.556, 7.56], [8.531, 4.134, 7.889], [0.735, 1.212, 10.046], [10.399, 9.663, 6.826], [6.222, 5.468, 5.55], [3.064, 0.186, 9.071], [1.589, 9.459, 10.826], [7.186, 9.444, 6.886], [0.677, 4.288, 15.642], [3.819, 10.397, 23.396], [5.339, 2.445, 14.706], [2.258, 2.767, 19.228], [9.056, 2.75, 21.395], [7.316, 7.957, 23.351], [7.322, 10.399, 23.399], [5.567, 3.998, 22.979], [5.574, 4.772, 19.22], [7.318, 1.339, 21.874], [7.248, 6.604, 19.827], [7.303, 3.878, 19.407], [3.817, 2.704, 23.346], [10.286, 0.554, 18.186], [3.822, 6.584, 21.873], [9.069, 0.22, 21.585], [10.141, 2.512, 17.261], [3.816, 5.147, 23.404], [3.998, 6.554, 19.841], [2.062, 2.744, 21.394], [0.322, 5.144, 23.409], [9.064, 7.998, 21.393], [5.571, 0.221, 21.582], [3.328, 1.113, 19.777], [8.466, 1.422, 18.883], [8.419, 8.79, 13.12], [4.295, 5.684, 16.295], [2.604, 5.547, 17.391], [8.994, 0.393, 14.237], [5.571, 9.249, 22.971], [5.564, 2.747, 21.391], [5.637, 7.928, 19.31], [7.317, 5.148, 23.408], [9.083, 7.842, 19.192], [1.745, 10.493, 17.799], [0.312, 2.702, 23.349], [9.066, 3.998, 22.983], [4.564, 2.291, 16.444], [5.57, 5.468, 21.589], [5.602, 6.433, 17.86], [7.319, 6.587, 21.879], [4.224, 9.241, 18.985], [0.181, 6.691, 19.786], [2.072, 9.246, 22.972], [0.322, 6.581, 21.876], [8.954, 8.959, 15.304], [0.843, 4.199, 19.293], [2.078, 7.993, 21.387], [7.311, 2.705, 23.352], [3.826, 7.954, 23.344], [9.07, 5.472, 21.596], [2.046, 5.98, 19.157], [3.818, 1.335, 21.871], [2.259, 8.813, 16.576], [3.319, 7.35, 15.612], [10.308, 9.421, 19.307], [2.068, 7.967, 18.408], [0.327, 7.952, 23.343], [8.826, 7.613, 17.232], [2.07, 5.466, 21.586], [9.07, 9.25, 22.976], [3.562, 9.94, 15.595], [0.632, 8.557, 15.499], [0.32, 10.393, 23.402], [9.196, 3.301, 19.247], [2.42, 9.704, 19.545], [7.263, 9.074, 19.078], [2.067, 0.218, 21.583], [0.318, 1.334, 21.876], [2.068, 3.997, 22.979], [5.537, 1.12, 17.487], [5.571, 7.996, 21.387], [0.459, 1.672, 19.776], [2.185, 2.118, 14.598], [8.616, 6.949, 12.004], [3.704, 4.05, 19.547], [9.1, 6.891, 14.694], [7.239, 10.551, 17.611], [2.217, 10.387, 13.541], [5.14, 8.522, 14.939], [7.771, 6.031, 16.22], [4.847, 9.126, 13.004], [3.857, 2.98, 13.12], [5.862, 6.408, 15.226], [5.612, 3.476, 12.067], [6.994, 9.161, 15.805], [9.209, 10.309, 16.759], [0.633, 6.524, 14.418], [5.226, 4.019, 17.264], [7.495, 2.872, 13.618], [7.358, 8.005, 10.661]]}, "run_times": ["melt and quench of 2 cells with the learned potential PET-MAD, 64 runs (163 atoms): 2,283 to 5,986 s each on 4 vCPUs (AMD EPYC, Intel Xeon).", "r²SCAN relaxation in VASP, 127 runs (163 atoms): 1,312 to 5,011 s each on 16 vCPUs (AMD EPYC, Intel Xeon).", "HSE06 single point in VASP, 4 runs (163 atoms): 970 to 1,998 s each on 16 vCPUs (AMD EPYC)."]}